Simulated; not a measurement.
{"formula": "Li3Bi2PuSe6", "space_group": "C2/m", "property": "refractive index and optical absorption", "method": {"name": "r²SCAN by independent particles, moved to HSE06's gap, without excitons, local fields, phonons or spin–orbit coupling", "program": "dft", "known_error": "We have no test on magnets, and in our tests on 54 other crystals with direct gaps over 1.2 eV, it missed the refractive index measured below the gap by 3% on average."}, "notes": ["Spin–orbit coupling, which is left out, splits a partly filled f shell, and may change the gap and this spectrum markedly.", "The onsets share the error of HSE06's gap. We have no test on such magnets, and in our tests on four magnetic dioxides of actinides HSE06 missed the measured gap by 0.3 eV on average.", "The remaining notes are on the crystal's structure and ground state.", "A partly filled 5f shell has several states in r²SCAN, and a calculation can end in one that is up to 0.1 eV per atom above the lowest, with another gap and another ranking of the magnetic orders.", "r²SCAN puts the filled 5f levels of plutonium too high and the empty ones too low, so the real gap may be much wider than r²SCAN's.", "The ground state's band edges weren't searched for again with spin–orbit coupling, so its gap with that may be too wide. The ground state's two gaps alone don't show whether spin–orbit coupling has inverted the bands.", "With spin–orbit coupling a gap in r²SCAN is usually too narrow, unless the bands are inverted, so it needn't be nearer the real one than the gap without.", "r²SCAN can choose the wrong magnetic order, or give one to a crystal that really has none."], "caution": "Some of these results are doubtful; see the notes after them.", "structure": {"cell": {"a": 7.165, "b": 12.428, "c": 6.999, "beta": 109.74}, "sites": [["Li", "2a", 0, 0, 0], ["Li", "4g", 0, 0.3198, 0], ["Bi", "4h", 0, 0.1651, 0.5], ["Pu", "2d", 0, 0.5, 0.5], ["Se", "4i", 0.2531, 0, 0.7601], ["Se", "8j", 0.2474, 0.1664, 0.2396]], "relaxed_in": "r²SCAN", "starting_structure": "a calculated one from the Alexandria database"}, "values": {"refractive_index_at_long_wavelengths": 2.82, "electronic_permittivity": 7.94, "refractive_index_at_589_nm": 3.06, "refractive_index_at_589_nm_by_polarisation": {"nearly perpendicular to the ab plane": 2.97, "at 10° from a": 3.09, "at 10° from b": 3.1}, "birefringence_at_long_wavelengths": 0.1, "birefringence_at_589_nm": 0.13, "abbe_number": null, "onset_of_direct_absorption_at_1_per_μm_eV": 2.97, "onset_above_band_gap_eV": 0.79, "onset_of_direct_absorption_at_10_per_μm_eV": 3.46, "direct_absorption_at_589_nm_per_μm": 0, "efficiency_of_an_ideal_solar_cell_0.5_μm_thick_by_direct_absorption_percent": 7.8}, "ground_state": {"method": "r²SCAN", "program": "dft", "energy_above_hull_meV_per_atom": 0, "magnetic_order": "antiferromagnetic"}, "notes_on_the_results": {"notes": ["Every transition is moved up by 1.18 eV, which makes the least direct gap 2.21 eV, as in HSE06. The band gap in HSE06 is 2.18 eV, and without phonons nothing is absorbed between the two.", "The transition across r²SCAN's least direct gap is forbidden or nearly so: its Kane energy 2|p|²/m is under 0.01 eV. The first transition at that point whose mean Kane energy is 1 eV or more lies 1.42 eV higher.", "Direct absorption that is under 1 per μm, but can still matter in a thick piece, begins at the least direct gap of 2.21 eV.", "Some polarisation reaches 1 per μm at 2.39 eV, and at 3.03 eV all of them do, a spread of 0.63 eV. The first polarisation lies at 41° from b and the last at 20° from c, 39° apart. In between, the strongest absorption falls back to 0.42 per μm, at 2.62 eV.", "Up to 9 eV, the mean ε₂, smoothed by 0.1 eV, has peaks of 22 at 4.9 eV and 5.7 at 8.2 eV.", "The mean index rises by 0.1898 from 656 to 486 nm, for an Abbe number of 10.8, which doesn't count, since the crystal absorbs at or near those wavelengths.", "Sunlight (AM1.5G) offers 11.0 mA/cm² above the band gap of 2.18 eV, of which a film 500 nm thick on a mirror, with no reflection at its front, absorbs 4.5. With only the radiative loss of a perfect absorber with that gap, a film's efficiency would be 7.8%. That is as uncertain as the absorption near the edge.", "The shift exceeds the gap that it corrects, so the strength of the absorption near the edge is uncertain. Where that absorption is strong, the index is uncertain too, even at long wavelengths. In a magnet one shift for all transitions is crude, and those within an ion's own shell, which colour many such crystals, are missing. Its magnetic order, with its orbitals, has less symmetry than the given structure, and so adds to any difference between polarisations. Domains, or warmth, would average that part out. With Bi and Pu, spin–orbit coupling could lower the edge by anything from almost nothing to about 1.2 eV, and no value from this spectrum is corrected for that. If p, d or f levels of Bi and Pu form a band edge, spin–orbit coupling mixes them, which can brighten a weak or forbidden transition, though not one that parity forbids, and can shrink the spread between polarisations. r²SCAN misplaces the f levels of Pu, so the transitions from or to them are unreliable.", "The remaining notes are on the crystal's structure and ground state.", "The ground state's moments on plutonium are the spins alone, without the orbital moments that spin–orbit coupling brings. The real moments on plutonium, and their order, may be quite different, or they may vanish.", "In its magnetic order, a distortion shifts atoms by up to 0.01 Å, which is averaged out in the structure that is given."]}, "run_times": {"this_property": ["HSE06 single point with band energies, 2 runs (24 atoms, 12 k-points, bands at 7 k-points, spin-polarised): 44 to 45 min each on 16 vCPUs (Intel Xeon).", "PBEsol+U single point, with its SCF unconverged (24 atoms, 6 k-points, spin-polarised): 2.3 min on 4 vCPUs (Intel Xeon).", "PBEsol+U single point, 2 runs (24 atoms, 6 k-points, spin-polarised): 38 s to 7.2 min each on 4 vCPUs (Intel Xeon).", "PBEsol+U search for the lowest filling of the orbitals (24 atoms, 6 k-points, spin-polarised, light settings): 15 min on 4 vCPUs (Intel Xeon).", "r²SCAN single point with independent-particle optics (24 atoms, 96 k-points, 131 empty bands, k·p interpolation between the k-points, spin-polarised): 46 min on 32 vCPUs (Intel Xeon).", "r²SCAN single point with independent-particle optics (24 atoms, 96 k-points, 1 k-point for the optics, 60 empty bands, spin-polarised): 10 min on 16 vCPUs (Intel Xeon).", "Together these used 53 vCPU-hours."]}}